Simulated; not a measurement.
{"formula": "ScVO2(SeO3)2", "space_group": "P2_1/c", "property": "point defect", "of": {"defect": "O vacancy", "site": ["O", "4e", 0.4956, 0.5723, 0.9694]}, "method": {"name": "DD-RSH-CAM supercell at one k-point, with the atoms held where r²SCAN left them after a search in PBEsol, and corrected for its size", "program": "VASP 6.6.1, with our DFT code for the band gap and the permittivities, and pydefect 0.10.1 for the correction", "known_error": "Seven anion vacancies' levels were 0.2 eV from measured ones on average."}, "notes": ["Only the nearest neighbours are listed, so longer bonds may be left out.", "The remaining notes are on the crystal's structure and ground state.", "A real form can lie above another if it is made at high pressure or temperature. DFT can also misrank two forms, as r²SCAN puts rutile above anatase, and hcp Co above bcc.", "In our tests on thirteen oxides of pentavalent V, the gap in r²SCAN was from 13% narrower than the measured one to 30% wider, and more often wider."], "caution": "Some of these results are doubtful; see the notes after them.", "structure": {"cell": {"a": 6.621, "b": 15.919, "c": 6.683, "beta": 92.87}, "sites": [["Sc", "4e", 0.0584, 0.1983, 0.3555], ["V", "4e", 0.3314, 0.0166, 0.3152], ["Se", "4e", 0.0417, 0.1049, 0.851], ["Se", "4e", 0.4338, 0.684, 0.9731], ["O", "4e", 0.0247, 0.1766, 0.0361], ["O", "4e", 0.07, 0.1818, 0.6776], ["O", "4e", 0.1205, 0.0688, 0.3676], ["O", "4e", 0.2088, 0.5809, 0.6926], ["O", "4e", 0.2511, 0.6836, 0.1374], ["O", "4e", 0.37, 0.2177, 0.3828], ["O", "4e", 0.4242, 0.0618, 0.1301], ["O", "4e", 0.4956, 0.5723, 0.9694]], "relaxed_in": "r²SCAN", "starting_structure": "a measured one from the Crystallography Open Database"}, "values": {"host_band_gap_eV": 5.75, "stable_charges": [2, 1, 0, -1, -2], "transition_levels": [{"charges": "+2/+1", "above_valence_band_eV": 2.31, "below_conduction_band_eV": 3.44}, {"charges": "+1/0", "above_valence_band_eV": 3.5, "below_conduction_band_eV": 2.25}, {"charges": "0/-1", "above_valence_band_eV": 3.75, "below_conduction_band_eV": 2.0}, {"charges": "-1/-2", "above_valence_band_eV": 4.96, "below_conduction_band_eV": 0.79}]}, "ground_state": {"method": "r²SCAN", "program": "our DFT code", "energy_above_hull_meV_per_atom": 7, "magnetic_order": "none"}, "notes_on_the_results": {"notes": ["Charges from +2 to −2 were calculated, in a supercell of 96 atoms whose images lie 9.2 Å apart. There, at one mean-value k-point, away from Γ, VASP relaxed 14 defect structures with PBEsol, and then, with r²SCAN, the best at each charge that the defect held. A relaxation stops, often at its first step in the second functional, once it is predicted to gain under 4 meV more in the first or 8 meV in the second, and that gain is counted. One that runs out of steps may have up to 50 meV left. The size correction (after Kumagai and Oba) uses a static permittivity of 7.0 to 10.4 by axis. Of two sites it is on the one that is lowest at a charge of +2, by 0.04 eV in PBEsol. Its other charges were started only there, and on another site its levels may differ. Of the eight sites that O has, only three were calculated.", "VASP then ran DD-RSH-CAM on five of the defect's structures and on the perfect cell, with the atoms held. Those are the states that were stable in r²SCAN or might become so, and the hybrid hasn't tested any other charge. The valence-band top is the perfect cell's highest level, moved by r²SCAN's step from its k-point to the true top, and the gap of 5.7 eV is DD-RSH-CAM's by our DFT code. DD-RSH-CAM's share of exact exchange falls from 100% at short range to 28% at long range, which is the inverse of the crystal's electronic permittivity, and is half way between at 0.4 Å. Where a band edge is made of d levels whose shell isn't full, DD-RSH-CAM's gap can be far too wide: by 1 to 3 eV in the monoxides from MnO to NiO (Liu et al., 2020, J. Phys.: Condens. Matter 32, 015502). In our tests it is 0.7 eV too wide in TiO₂, whose shell is empty, and in LiCoO₂, whose cobalt has no moment, it is 6.5 eV where HSE06 gives 4.2.", "As the Fermi level rises through the gap, the defect's charge goes from +2 to +1, then 0, then −1, then −2. (+2/+1) lies 2.31 eV above the valence-band top and 3.44 eV below the conduction-band bottom. (+1/0) lies 3.50 eV above the valence-band top and 2.25 eV below the conduction-band bottom. (0/−1) lies 3.75 eV above the valence-band top and 2.00 eV below the conduction-band bottom. (−1/−2) lies 4.96 eV above the valence-band top and 0.79 eV below the conduction-band bottom.", "Counting from the valence-band top, the study from r²SCAN's energies, in HSE06's gap of 4.0 eV, has (+2/+1) at 1.52 eV; (+1/0) at 2.33 eV; (0/−1) at 2.66 eV; (−1/−2) at 3.55 eV. That puts (+2/+1) 2.44 eV, (+1/0) 1.63 eV, (0/−1) 1.30 eV and (−1/−2) 0.41 eV below HSE06's conduction-band bottom.", "At a charge of +2, its nearest Se (at first 1.83 Å away) moves about 0.45 Å outwards, and its 2 nearest V (at first 2.00 to 2.03 Å away) move about 0.15 Å outwards. At a charge of +1, with one unpaired electron and 52% of the atoms' spin on one Se, its nearest Se (at first 1.83 Å away) moves about 0.15 Å outwards, and its 2 nearest V (at first 2.00 to 2.03 Å away) move about 0.15 Å outwards. At a charge of 0, its nearest Se (at first 1.83 Å away) moves about 0.3 Å inwards, and its 2 nearest V (at first 2.00 to 2.03 Å away) move about 0.05 Å outwards. At a charge of −1, with one unpaired electron and 56% of the atoms' spin on one Se, one O atom nearby moves 1.2 Å, to lie between two empty sites, and then has 2 V at 1.77 to 1.84 Å, while 3 other O atoms move 0.8 to 0.9 Å. At a charge of −2, its nearest Se (at first 1.83 Å away) moves about 0.25 Å inwards, and its 2 nearest V (at first 2.00 to 2.03 Å away) move by up to 0.6 Å outwards and 0.2 Å inwards.", "At a charge of +2, DD-RSH-CAM leaves a force of 1.4 eV/Å, net of any in the perfect cell, on an atom, so that state might gain up to some tenths of an eV by relaxing.", "It didn't settle on every site, so a lower one may have been missed.", "In the study in r²SCAN, the last electron at a charge of −2 is bound hardly more deeply, if at all, than one that traps itself in the perfect crystal, which gains 0.82 eV with its self-interaction avoided. So it may belong or pass to the host, and that charge may not be stable.", "The remaining notes are on the crystal's structure and ground state.", "The crystal lies 7 meV per atom above another structure of this formula, a measured one (COD 4336278) in space group P2_1/c too but with its atoms arranged differently."]}, "run_times": {"this_property": ["Our DFT code, r²SCAN DFPT permittivity and Born charges with their ground state (48 atoms, 24 k-points, further k-points of its own for the field's response): 56 s on 16 vCPUs (AMD EPYC).", "Our DFT code, RPA@r²SCAN dielectric matrix at one q-point with its ground state (48 atoms, 2 k-points, 2,935 empty bands, 100 eV screening cutoff): 4.7 min on 16 vCPUs (AMD EPYC).", "Our DFT code, DD-RSH-CAM single point (48 atoms, 16 k-points): 8.1 min on 32 vCPUs (AMD EPYC).", "Our DFT code, DD-RSH-CAM's screened stand-in single point with band energies (48 atoms, 16 k-points, bands at 1 k-point): 9.7 min on 32 vCPUs (AMD EPYC).", "Our DFT code, r²SCAN single point (48 atoms, 16 k-points): 14 s on 16 vCPUs (AMD EPYC).", "Our DFT code, HSE06 single point with band energies (48 atoms, 16 k-points, bands at 1 k-point): 7.8 min on 32 vCPUs (AMD EPYC).", "Our DFT code, r²SCAN single point with band energies (48 atoms, 30 k-points, bands at 4 k-points): 20 s on 16 vCPUs (AMD EPYC).", "Our DFT code, r²SCAN DFPT Γ-point phonons, permittivity and Born charges with their ground state (48 atoms, 24 k-points, further k-points of its own for the field's response): 5.2 min on 16 vCPUs (AMD EPYC).", "pydefect, finite-size charge corrections, 18 runs: 3 to 4 s each on 4 vCPUs, summing to 60 s.", "Its runs, timed or not, include those on the perfect crystal, and the semilocal search for the defect's structures."]}}